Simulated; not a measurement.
{"formula": "PrAlO3", "space_group": "Pm-3m", "property": "band gap under pressure", "method": {"name": "r²SCAN, from cells of slightly less and more volume with the shape and atoms relaxed, at 0 K", "program": "our DFT code", "known_error": "In our tests of r²SCAN on nine mostly stiff crystals without moments, the gap's dE/d ln V was on average 1.0 eV from the measured one and its dE/dP 7 meV per GPa, though a soft crystal's error per GPa can be many times that; none of those tests used our PAW files with 4f in the core."}, "notes": ["With 4f held in the core, the band edges are those of the other electrons, and the real crystal may have a 4f level between them.", "The remaining notes are on the crystal's structure and ground state.", "A real form can lie above another if it is made at high pressure or temperature. DFT can also misrank two forms, as r²SCAN puts rutile above anatase, and hcp Co above bcc.", "Pr is calculated as trivalent, with its 4f electrons held in the core, so their moment and levels are left out. Its PAW file is pslibrary's, regenerated with an added f projector that was set by agreement with VASP.", "Pr's filled 4f level can really lie above the anions' bands, and narrow the gap greatly.", "The gap in r²SCAN is usually too narrow, unless a real 4f level lies inside it."], "caution": "Some of these results are doubtful; see the notes after them.", "values": {"gap_slope_with_pressure_meV_per_GPa": 6.5, "gap_slope_with_log_volume_eV": -1.41, "least_direct_gap_slope_with_log_volume_eV": -0.9, "hydrostatic_bulk_modulus_GPa": 217}, "structure": {"cell": {"a": 3.765}, "sites": [["Pr", "1a", 0, 0, 0], ["Al", "1b", 0.5, 0.5, 0.5], ["O", "3c", 0, 0.5, 0.5]], "relaxed_in": "r²SCAN", "starting_structure": "a calculated one from the Materials Project"}, "ground_state": {"method": "r²SCAN", "program": "our DFT code", "energy_above_hull_meV_per_atom": 12, "band_gap_eV": 3.39, "magnetic_order_without_4f_moments": "none"}, "notes_on_the_results": {"notes": ["With 2% less and more volume (steps of 0.02 in ln V), and the shape and atoms relaxed, the pressure changes by +4.52 and −4.16 GPa, which is a bulk modulus of 217 GPa.", "The r²SCAN gap changes by +28 meV when squeezed and by −29 meV when stretched, so dE/d ln V is −1.41 eV and dE/dP is 6.5 meV per GPa.", "The least direct gap changes by +17 meV when squeezed and by −19 meV when stretched, so its dE/d ln V is −0.90 eV and its dE/dP is 4.1 meV per GPa.", "A slope of under 1 eV in the volume is within the method's error, so even its sign is unsure.", "The remaining notes are on the crystal's structure and ground state.", "The crystal lies 12 meV per atom above another structure of this formula, one from the Materials Project in space group R-3c."]}, "run_times": {"this_property": ["Our DFT code, r²SCAN relaxation in a fixed cell, 3 runs (5 atoms, 686 k-points, 1 step): 6 s each on 4 vCPUs (AMD EPYC), summing to 18 s.", "Our DFT code, r²SCAN single point with band energies, 3 runs (5 atoms, 256 k-points, bands at 36 k-points): 5 s each on 4 vCPUs (AMD EPYC), summing to 15 s.", "Together these used 2.2 vCPU-minutes."]}}